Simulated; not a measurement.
{"formula": "Rb3Nb2Br9", "space_group": "P6_3/mmc", "property": "electric field gradients and quadrupole couplings", "method": {"name": "r²SCAN+rVV10", "program": "dft", "known_error": "In our tests on 74 crystals, none a known magnet or with a U, 83 quadrupole couplings lay typically 10% from the measured ones, but small ones can be far off, and in four salts with nearly degenerate d orbitals Fe's Mössbauer splittings were mostly 1.6 to 3 times too large."}, "notes": ["The gradients are for atoms at rest. Vzz is the tensor's principal value of largest size. A coupling is the size of eQVzz/h, for the isotope's tabulated quadrupole moment Q (Stone, IAEA, INDC(NDS)-0833, 2021). A site's number counts its element's sites in the structure's order.", "The gradients are those of the magnetic state, whose order, uneven filling of the orbitals or slight distortion can give a site a gradient or an asymmetry that the structure's symmetry forbids. Where it makes a site's atoms differ, the largest is given. An NQR line leaves out the hyperfine field of that order, which would split it.", "The remaining notes are on the crystal's structure and ground state.", "Without a U, the gap in r²SCAN+rVV10 of a compound with moments on an open d shell can be several times too narrow.", "r²SCAN+rVV10 can choose the wrong magnetic order, or give one to a crystal that really has none."], "caution": "Some of these results are doubtful; see the notes after them.", "structure": {"cell": {"a": 7.578, "c": 17.659}, "sites": [["Rb", "2b", 0, 0, 0.25], ["Rb", "4f", "1/3", "2/3", 0.0706], ["Nb", "4f", "1/3", "2/3", 0.6741], ["Br", "6h", 0.4903, 0.9806, 0.25], ["Br", "12k", 0.17, 0.34, 0.5908]], "relaxed_in": "r²SCAN+rVV10", "starting_structure": "a measured one from the Crystallography Open Database"}, "values": {"sites": {"Rb1": {"Vzz_1e21_V_per_m2": -2.57, "asymmetry": 0.01, "isotope": "87Rb", "quadrupole_coupling_size_MHz": 8.29, "highest_NQR_line_MHz": 4.15}, "Rb2": {"Vzz_1e21_V_per_m2": 0.32, "asymmetry": 0.02, "isotope": "87Rb", "quadrupole_coupling_size_MHz": 1.02, "highest_NQR_line_MHz": 0.511}, "Nb": {"Vzz_1e21_V_per_m2": -9.67, "asymmetry": 0.02, "isotope": "93Nb", "quadrupole_coupling_size_MHz": 74.8, "highest_NQR_line_MHz": 12.5}, "Br1": {"Vzz_1e21_V_per_m2": 17.4, "asymmetry": 0.9, "Vzz_axis": "at right angles to c", "isotope": "79Br", "quadrupole_coupling_size_MHz": 130, "highest_NQR_line_MHz": 73.0}, "Br2": {"Vzz_1e21_V_per_m2": 16.8, "asymmetry": 0.05, "Vzz_axis": "towards a neighbouring Nb", "isotope": "79Br", "quadrupole_coupling_size_MHz": 126, "highest_NQR_line_MHz": 62.8}}}, "ground_state": {"method": "r²SCAN+rVV10", "program": "dft", "energy_above_hull_meV_per_atom": 0, "magnetic_order": "antiferromagnetic"}, "notes_on_the_results": {"notes": ["By Löwdin's projections, Br1's p orbital along the axis of Vzz holds 1.70 electrons, and the two across it 1.84 each on average; Br2's p orbital along the axis of Vzz holds 1.70 electrons, and the two across it 1.89 each on average. These counts move charge from anions to cations, so they compare only between sites with like neighbours, and to about 0.03 electron. In our tests an imbalance of under 0.2 electron followed the gradient poorly.", "Where the asymmetry is near 1, Vzz's sign and axis say little."]}, "run_times": {"this_property": ["r²SCAN+rVV10 single point with electric field gradients (56 atoms, 54 k-points, spin-polarised): 3.5 min on 16 vCPUs (AMD EPYC).", "r²SCAN+rVV10 single point (56 atoms, 54 k-points, spin-polarised): 6.2 min on 16 vCPUs (AMD EPYC).", "Together these used 2.6 vCPU-hours."]}}